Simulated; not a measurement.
{"formula": "MgTa4Ru5", "space_group": "P4/mmm", "property": "magnetic ordering temperature, exchange couplings and magnons", "method": {"name": "r²SCAN linear response, with a classical Monte Carlo", "program": "The DFT code and UppASD 6.0.2"}, "notes": ["The spins are turned slightly, with all the electrons free to relax, and the energy is mapped on E = −Σ J e·e over pairs of unit vectors, so a positive J favours parallel spins.", "The Curie–Weiss temperature is much rougher than an ordering temperature, and can have the wrong sign where couplings compete.", "A coupling's neighbours are the number of such pairs that an atom of its first site has, on average.", "An element's sites are numbered as they come in the structure.", "The values leave out spin–orbit coupling.", "The remaining notes are on the crystal's structure and ground state.", "The magnetic orders were compared without spin–orbit coupling, which is strong on Ru, and can change which is lowest."], "caution": "Some of these results are doubtful; see the notes after them.", "structure": {"cell": {"a": 3.163, "c": 15.653}, "sites": [["Mg", "1a", 0, 0, 0], ["Ta", "2g", 0, 0, 0.1952], ["Ta", "2g", 0, 0, 0.3999], ["Ru", "1d", 0.5, 0.5, 0.5], ["Ru", "2h", 0.5, 0.5, 0.1075], ["Ru", "2h", 0.5, 0.5, 0.3008]], "relaxed_in": "r²SCAN", "starting_structure": "a calculated one from the Open Quantum Materials Database"}, "values": {"curie_temperature_K": 132, "mean_field_temperature_K": 220, "curie_weiss_temperature_K": 202, "model_keeps_the_order": true, "magnon_bandwidth_meV": 335, "mean_spins_with_what_they_induce_μB": {"Ru1": 0.57, "Ru3": 0.22}, "chief_couplings": [{"pair": "Ru1–Ru3", "distance_Å": 3.12, "neighbours": 2, "J_meV": 2.3}, {"pair": "Ru1–Ru1", "distance_Å": 3.16, "neighbours": 4, "J_meV": 8.5}, {"pair": "Ru1–Ru1", "distance_Å": 6.33, "neighbours": 4, "J_meV": 5.4}, {"pair": "Ru3–Ru3", "distance_Å": 3.16, "neighbours": 4, "J_meV": 3.6}, {"pair": "Ru3–Ru3", "distance_Å": 6.24, "neighbours": 1, "J_meV": 0.9}, {"pair": "Ru3–Ru3", "distance_Å": 6.33, "neighbours": 4, "J_meV": 1.8}, {"pair": "Ru3–Ru3", "distance_Å": 7.07, "neighbours": 8, "J_meV": -0.26}, {"pair": "Ru3–Ru3", "distance_Å": 11.35, "neighbours": 4, "J_meV": -0.08}, {"pair": "Ru3–Ru3", "distance_Å": 11.35, "neighbours": 4, "J_meV": 0.01}]}, "ground_state": {"method": "r²SCAN", "program": "dft", "energy_above_hull_meV_per_atom": 55, "magnetic_order": "ferromagnetic", "kind_of_order_is_decided_in_this_method": false}, "notes_on_the_results": {"notes": ["In this calculation it is a metal.", "All of one atom's couplings add up to: Ru1 +62.0, Ru3 +26.4 meV. The model fades them out between 12 and 24 Å, and each sum is of the faded ones, though the chief couplings are given whole.", "In the model this order is stable against every small turn, so no spiral, canting or other order lies lower.", "In one direction its order has next to no stiffness, since its layers or chains are hardly coupled or since couplings cancel, and a lone layer or chain of such spins never quite orders. So the Monte Carlo's figure is only an estimate: the temperature at which the order spreads across the finite sample that was simulated, or across one of its layers. Whether and where the real crystal orders would depend on its anisotropy and on quantum fluctuations, which are left out.", "The magnons are from linear spin-wave theory without anisotropy, and the stiffness D of ħω = Dq² is 492 meV Å², the geometric mean of three principal values that run from 61 to 1400. That is an exchange stiffness A of 1.3 pJ/m. But the long waves depend too much on distant couplings for that to be given as a value. The higher magnons would be broadened by the electrons' spin flips. The model holds these small moments at a fixed size, so its magnons may be far off.", "The response is on a k-mesh of 648 points, with a smearing of 0.1 eV.", "Moments this small change their size as they turn, which the model leaves out, so the temperatures may be wrong by a factor of two or more.", "A metal's distant couplings converge slowly. In our test on 142 metals of up to 16 atoms, by the force theorem, a k-mesh 1.5 times as fine, with the couplings faded out by 36 Å, changed the mean-field temperature by a median 1%. It changed those stiffnesses and magnon speeds that we would give as values by a median 3%, and one in ten by over 14%, and it reversed the order's stability against small turns in 9 of the metals.", "The remaining notes are on the crystal's structure and ground state.", "The magnetic order is undecided, since the lowest states are too close to rank with confidence. DFT often gives a metal weak moments that the real one lacks, so this one's may not be real."]}, "run_times": {"this_property": ["r²SCAN single point (10 atoms, 98 k-points, spin-polarised, light settings): 10 s on 4 vCPUs (AMD EPYC).", "r²SCAN single point with exchange couplings (10 atoms, 648 k-points, spin-polarised): 26 min on 8 vCPUs (Intel Xeon).", "UppASD, classical Heisenberg Monte Carlo temperature scan with the model's ground state and spin waves (3 spins and 1,684 couplings per cell, supercells of some thousands of spins): 11 min on 2 vCPUs (AMD EPYC).", "Together these used 3.8 vCPU-hours."]}}